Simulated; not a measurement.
{"formula": "Pd2PtSe6", "space_group": "C2/m", "property": "plasma frequency and Fermi velocity", "method": {"name": "r²SCAN+rVV10", "program": "The DFT code and BoltzTraP2 26.3.1", "known_error": "In our tests on 28 metals, its plasma frequencies missed the measured ones by 13% in the median and were mostly too high, most of all in the magnets Fe and FeSn, at 1.7 and 2.6 times the measured."}, "notes": ["BoltzTraP2 interpolated the bands from 793 irreducible k-points. The sums over the Fermi surface are at 300 K, without spin–orbit coupling. The plasma frequency is Drude's, unscreened. All electrons are taken to have one mean free path λ, which isn't calculated. Correlations that make electrons heavier are left out."], "caution": "Some of these results are doubtful; see the notes after them.", "values": {"plasma_frequency_eV": 0.79, "rms_fermi_velocity_1e5_m_per_s": 2.12, "resistivity_times_mean_free_path_1e-16_ohm_m2": 182, "lowest_plasma_frequency_eV": 0.73, "highest_plasma_frequency_eV": 0.86, "resistivity_times_mean_free_path_along_best_axis_1e-16_ohm_m2": 142, "resistivity_times_mean_free_path_along_worst_axis_1e-16_ohm_m2": 218}, "structure": {"cell": {"a": 11.607, "b": 3.682, "c": 10.236, "beta": 113.29}, "sites": [["Pd", "4i", 0.333, 0, 0.6666], ["Pt", "2a", 0, 0, 0], ["Se", "4i", 0.0076, 0, 0.2479], ["Se", "4i", 0.3258, 0, 0.4188], ["Se", "4i", 0.3411, 0, 0.9155]], "relaxed_in": "r²SCAN+rVV10", "starting_structure": "a calculated one from the Alexandria database"}, "ground_state": {"method": "r²SCAN+rVV10", "program": "dft", "energy_above_hull_meV_per_atom": 30, "magnetic_order": "none"}, "notes_on_the_results": {"notes": ["The plasma frequency is 0.86 eV at 14° from a, 0.76 at 14° from the normal to the ab plane and 0.73 along b, with a root mean square of 0.79. On their own k-mesh, these sums have 0.12 states per eV and atom at the Fermi level.", "The resistivity times λ is 142 × 10⁻¹⁶ Ω m² at 13° from a, 207 at 13° from the normal to the ab plane and 218 along b, with a harmonic mean of 182.", "In this method it has few carriers, whose number rests on a slight overlap of the bands, so these figures are only rough.", "The remaining notes are on the crystal's structure and ground state.", "The ground state's bands, in r²SCAN+rVV10, touch or overlap only slightly, and that functional can close a real gap.", "Spin–orbit coupling takes the ground state's density of states at the Fermi level from 0.11 to 0.15 per eV per atom."]}, "run_times": {"this_property": ["r²SCAN+rVV10 single point with band energies, 5 runs (9 atoms, 288 k-points): from 16 s (bands at 125 k-points) to 39 s (bands at 320 k-points) on 16 vCPUs, summing to 1.9 min.", "BoltzTraP2, band interpolation and Boltzmann transport, 3 runs (9 atoms, 4 bands): from 3 s (125 irreducible k-points) to 4 s (793 irreducible k-points) on 4 vCPUs (AMD EPYC), summing to 10 s.", "Together these used 32 vCPU-minutes."]}}